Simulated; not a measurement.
{"formula": "HgCr2Se4", "space_group": "Fd-3m", "property": "relaxed structure and ground state", "method": {"name": "MS2", "program": "VASP 6.6.1", "in_general": "The crystal is relaxed with density functional theory in VASP, a plane-wave PAW code, using MS2, a meta-GGA functional, with spin. DFT starts from a learned potential's guess (PET-MAD or PET-OMat) where that lies near the starting structure, and from the starting structure too where the guess goes far. A few collinear magnetic orders are tried wherever a moment survives, and the relaxation keeps the starting symmetry unless such an order lowers it. All this is at 0 K, for perfectly ordered crystals, without zero-point energy, spin–orbit coupling, a Hubbard U or long-range dispersion forces. VASP gives the energies, forces and stresses, and our own optimiser moves the atoms and the cell, with the stress corrected for the finite cutoff. In our tests, runs on one structure settled in states up to 0.17 eV per atom apart, and volumes were up to 8% too small.", "caveats": ["The ground state's runs didn't search the filling of the open d or f shell, so a state of lower energy, perhaps with a gap, may have been missed.", "In our tests on magnetic metals, MS2's runs in VASP on one structure settled in states up to 0.17 eV per atom apart."]}, "values": {"volume_Å3_per_atom": 22.37, "density_g_per_cm3": 6.58, "formation_energy_eV_per_atom": -0.633, "band_gap_eV": 0.0, "magnetic_order": "ferromagnetic", "net_spin_moment_μB_per_formula_unit": 6.0, "largest_atomic_spin_moment_μB": 2.78}, "structure": {"origin_choice": 2, "cell": {"a": 10.781}, "sites": [["Hg", "8a", 0.125, 0.125, 0.125], ["Cr", "16d", 0.5, 0.5, 0.5], ["Se", "32e", 0.2654, 0.2654, 0.2654]], "relaxed_in": "MS2", "starting_structure": "a calculated one from the Materials Project", "before_relaxation": {"space_group": "Fd-3m", "origin_choice": 2, "cell": {"a": 10.838}, "sites": [["Hg", "8a", 0.125, 0.125, 0.125], ["Cr", "16d", 0.5, 0.5, 0.5], ["Se", "32e", 0.2655, 0.2655, 0.2655]]}}, "notes_on_the_results": {"notes": ["Relaxed HgCr₂Se₄: space group Fd-3m, 14 atoms in the primitive cell, 22.37 Å³ per atom, 6.58 g/cm³", "Neighbours: Hg has 4 Se at 2.62 Å [HgSe₄ tetrahedron]. Cr has 6 Se at 2.54 Å [CrSe₆ octahedron, angles 82 to 98°]. Se has 3 Cr at 2.54 Å and 1 Hg at 2.62 Å. The shortest Cr–Cr distance is 3.81 Å.", "Formation energy: −0.633 eV per atom, from solid Hg (space group R-3m), antiferromagnetic bcc Cr (space group Im-3m) and trigonal Se (space group P3_121).", "Magnetism: ferromagnetic, with a net moment of 6.00 μB per formula unit (μ₀M = 0.446 T). The moments within atomic spheres, whose radii are about 0.4 of each atom's shortest bond and so grow with it, are Cr 2.78, Se −0.05 μB.", "This is the lowest state found from six collinear starts. On the structure relaxed from parallel spins, rougher runs with fewer k-points give the states these energies in meV per Cr, by the share of Cr–Cr pairs that are opposed: parallel, 0; 1/4 at 3.81 Å and half at 6.60 Å, +7.3; 1/3 at 3.81 Å and 2/3 at 6.60 Å, +9.1; 2/3 at 3.81 Å and 1/3 at 6.60 Å, +28. With the full k-points, and relaxed only where that promised a gain, the best other state lies 7.3 meV per Cr higher. The gap depends on that small lead: on the k-points of the final runs in MS2, the opposed order at +7.3 meV per Cr has a gap of about 0.6 eV, where this one has none. The list leaves out further states, from +34 up.", "Band gap (MS2): none, as the valence and conduction bands overlap, by at least 0.04 eV. The density of states at the Fermi level, averaged over about 0.1 eV, is under 0.02 per eV per atom. It is a half-metal: the majority spin has a gap of 1.06 eV, with the Fermi level 0.12 eV above the gap's lower edge."]}, "run_times": {"this_calculation": ["VASP, MS2 single point, 5 runs (14 atoms, light settings): from 5.2 min (16 k-points, spin-polarised) to 12 min (128 k-points, spin-polarised) on 4 vCPUs, summing to 45 min.", "VASP, MS2 single point, 6 runs (spin-polarised): from 7.0 min (14 atoms, 5×5×5 k-mesh, light settings) to 43 min (28 atoms, 54 k-points, light settings) on 16 vCPUs, summing to 2.6 h.", "The learned potential PET-OMat, finite-difference Hessian to precondition DFT's relaxation (14 atoms): 8 s on 4 vCPUs (AMD EPYC).", "VASP, MS2 relaxation (14 atoms, 4×4×4 k-mesh, spin-polarised, 4 steps): 22 min on 16 vCPUs (Intel Xeon).", "VASP, MS2 single point with band energies (14 atoms, 6×6×6 k-mesh, bands at 104 k-points, spin-polarised): 57 min on 16 vCPUs (AMD EPYC).", "Together these used 66 vCPU-hours."]}}